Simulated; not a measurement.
{"reaction": "WF5(NiPr2) → WF5 + NiPr2", "what": "Loss of NiPr2 from (diisopropylamido)pentafluorotungsten as a radical, in the gas", "ligands": {"NiPr2": "diisopropylamido"}, "about": "Each species is calculated as one uncharged molecule in vacuum, in its lowest form found, whatever its form in a real solid, liquid or vapour. Molecules are chosen to fill series, and some have never been made.", "series": ["Loss of X from WF5X as a radical, in the gas"], "method": {"program": "The DFT code, in Gaussian basis sets, with all electrons and scalar relativity (X2C).", "structures": "Shapes, conformers and spins were searched with the learned potential OrbMol-v2. The lowest few of each spin were then relaxed in PBE0-D3(BJ), which also gave the harmonic vibrations. That used x2c-TZVPPall on C and H, and the energies' basis on other atoms.", "energies": "Single points on those structures, each with a search for lower electronic states, in x2c-TZVPPall (quadruple zeta from K on) with added diffuse functions, and with no counterpoise correction. Open shells are unrestricted, and so is a singlet where that lowers it. Each species has the spin that is lowest in ωB97M-V, which is the main method. ωB97M(2) is a double hybrid. Its second-order term can fail badly for a partly filled d shell, above all in the first row.", "CCSD(T)": "On restricted Hartree–Fock orbitals, in x2c-TZVPPall, plus MP2's change on going to x2c-QZVPPall with added diffuse functions. Hf to Hg instead have cc-pwCVTZ-PP and cc-pwCVQZ-PP, with core potentials. The valence is correlated, with any shells just under it, and the rest is frozen. It isn't extrapolated to a complete basis.", "thermal_terms": "An ideal gas at 1 bar, of rigid rotors with PBE0-D3(BJ)'s unscaled harmonic vibrations. The entropy of modes under about 100 cm⁻¹ is damped by Grimme's formula. Only one conformer counts, so entropies and free energies of floppy molecules are rough. All the methods share these terms, and the spin–orbit shift.", "charges_and_bond_orders": "Intrinsic charges and spin populations come from the DFT code's own form of intrinsic atomic orbitals, and bond orders are Wiberg–Mayer indices in similar orbitals.", "spin_orbit_coupling": "Its shift is that of self-consistent two-component PBE0, in a triple-zeta basis with spin–orbit core potentials on heavy atoms. A light degenerate radical has its first-order lowering instead, and a free F, Cl or Br atom has its hydride's shift plus that lowering (an atom's from the DFT code's built-in PBE atom)."}, "check_against_measurements": "This reaction counts as unchecked, as the check had too few cases like it. On 30 measured transition metals' bond enthalpies (nearly all to F, Cl or methyl, and none of them to Zr or Hf), ωB97M-V is off by a mean of 18 kJ/mol (4.8%), and passes the marks that were set beforehand.", "check_of_the_search": "Of 139 random reactions that were searched again, with 2.5 times the effort and other random starts, 0 of 263 species and 2 of 32 saddles came out over 4 kJ/mol lower. The largest fall in a barrier was 41 kJ/mol (13%). The reaction enthalpies moved by a mean of 0.1 kJ/mol (0.04%). That leaves out 1 whose repeat hadn't ended.", "doubts": ["Some of these results are doubtful; see the notes after them."], "products_less_reactants": {"enthalpy_at_298_K_kJ_per_mol": {"ωB97M-V": 278.5, "PBE0-D3(BJ)": 284.1, "r²SCAN-D4": 304.2, "ωB97M(2)": 308.5, "CCSD(T)": 311.0}, "agreement": "The 5 values agree on its sign. They span 33 kJ/mol, or 12% of ωB97M-V's.", "its_parts_kJ_per_mol": {"ωB97M-V electronic energy": 298.8, "spin–orbit shift": -7.4, "PBE0-D3(BJ) zero-point energy": -16.0, "heating to 298 K": 3.1}, "PBE0-D3(BJ)_entropy_at_298_K_J_per_mol_K": 222, "ωB97M-V_Gibbs_energy_at_1_bar_kJ_per_mol": {"298 K": 212, "500 K": 168, "700 K": 124}, "D3(BJ)_dispersion's_part_of_PBE0's_value_kJ_per_mol": 27.7}, "the_broken_bond_in_PBE0-D3(BJ)": {"ligand": "NiPr2", "distances_Å": {"W–N": 1.92}, "bond_order": 1.14, "relaxed_force_constant_N_per_m": 420, "ligand's_intrinsic_charge_e": -0.01, "ligand's_Bader_charge_e": -0.19, "electronic_energy_to_part_the_unrelaxed_fragments_kJ_per_mol": 434, "their_relaxation_afterwards_kJ_per_mol": {"the rest": -106, "the ligand": -24}}, "repeat_with_ωB97M-V's_structures": {"reaction": {"enthalpy_at_298_K_kJ_per_mol": {"ωB97M-V": 278.5, "PBE0-D3(BJ)": 283.8, "r²SCAN-D4": 303.7, "ωB97M(2)": 308.3}, "change_from_the_first_kJ_per_mol": {"ωB97M-V electronic energy": 0.2, "zero-point energy": -0.1}}}, "ceilings_on_the_rate": {"method": "A rough ceiling, as no path was searched: the equilibrium constant, times the rate at which the two products would rejoin if every collision of hard spheres 5 Å across did so, and at most kT/h. A barrier to rejoining, a change of spin or the need to line up makes the real rate lower, perhaps by powers of ten. It's the forward rate alone, in the high-pressure limit, so a small molecule at a reactor's pressure can be far slower, and a surface far faster. The rates aren't checked against measurements, and an error of 10 kJ/mol changes one 8-fold at 300 °C. The methods share their entropies, whose error can be tenfold too, and isn't in the spread.", "200 °C": {"log10_of_the_rate_per_s": {"ωB97M-V": -9.5, "PBE0-D3(BJ)": -10.1, "r²SCAN-D4": -12.3, "ωB97M(2)": -12.8, "CCSD(T)": -13.1}, "spread_across_methods_in_powers_of_ten": 3.6, "in_ωB97M-V": {"set_by": "the products' parting", "ΔH_kJ_per_mol": 277, "log10_of_the_prefactor_of_exp(−ΔH/RT)_per_s": 21.1}}, "300 °C": {"log10_of_the_rate_per_s": {"ωB97M-V": -4.2, "PBE0-D3(BJ)": -4.7, "r²SCAN-D4": -6.6, "ωB97M(2)": -7.0, "CCSD(T)": -7.2}, "spread_across_methods_in_powers_of_ten": 3.0, "in_ωB97M-V": {"set_by": "the products' parting", "ΔH_kJ_per_mol": 276, "log10_of_the_prefactor_of_exp(−ΔH/RT)_per_s": 20.9}}, "400 °C": {"log10_of_the_rate_per_s": {"ωB97M-V": -0.5, "PBE0-D3(BJ)": -1.0, "r²SCAN-D4": -2.5, "ωB97M(2)": -2.8, "CCSD(T)": -3.0}, "spread_across_methods_in_powers_of_ten": 2.5, "in_ωB97M-V": {"set_by": "the products' parting", "ΔH_kJ_per_mol": 274, "log10_of_the_prefactor_of_exp(−ΔH/RT)_per_s": 20.8}}}, "species": [{"species": "WF5(NiPr2)", "name": "(diisopropylamido)pentafluorotungsten", "formula": "C6H14F5NW", "spin": "singlet", "starts_relaxed": {"by the learned potential": 32, "by DFT, until clearly higher": 1}, "in_PBE0-D3(BJ)": {"bonds_to_the_centre": [{"ligand": "F", "count": 1, "distances_Å": {"W–F": 1.878}, "bond_order": 0.69, "relaxed_force_constant_N_per_m": 415, "ligand's_intrinsic_charge_e": -0.48}, {"ligand": "F", "count": 4, "distances_Å": {"W–F": 1.85}, "bond_order": 0.78, "relaxed_force_constant_N_per_m": 441, "ligand's_intrinsic_charge_e": -0.44}, {"ligand": "NiPr2", "count": 1, "distances_Å": {"W–N": 1.92}, "bond_order": 1.14, "relaxed_force_constant_N_per_m": 420, "ligand's_intrinsic_charge_e": -0.01}], "angles_degrees": {"F–W–F": [86, 87, 88, 89, 91, 95, 172, 176], "F–W–N": [89, 92, 93, 95, 176]}, "centre's_charge_e": {"intrinsic": 2.3, "Bader": 3.37}, "dipole_moment_D": 6.11, "highest_filled_level_eV": -8.03, "orbital_gap_eV": 4.45, "zero_point_energy_kJ_per_mol": 546.5, "entropy_at_298_K_J_per_mol_K": 541, "strongest_harmonic_infrared_bands_[cm⁻¹,km/mol]": [[629, 92], [664, 221], [674, 237], [711, 140], [1172, 66]], "atoms_Å": "W 0.000 0.000 0.000; F -1.080 1.462 0.472; F -1.531 -1.034 0.095; F 0.233 -0.281 1.819; F -0.270 0.522 -1.763; F 1.508 1.075 0.020; C 2.041 -2.120 -2.737; C 2.142 -1.314 -1.453; C 3.454 -1.534 -0.715; N 0.994 -1.552 -0.536; C 0.789 -2.975 -0.187; C 0.609 -3.184 1.306; C -0.355 -3.594 -0.981; H 2.120 -3.194 -2.566; H 2.863 -1.830 -3.394; H 1.106 -1.912 -3.257; H 2.103 -0.264 -1.740; H 3.508 -0.902 0.171; H 4.286 -1.274 -1.372; H 3.584 -2.574 -0.411; H 1.709 -3.486 -0.477; H -0.332 -2.768 1.663; H 1.421 -2.729 1.873; H 0.602 -4.256 1.511; H -0.233 -3.442 -2.052; H -1.315 -3.178 -0.680; H -0.375 -4.669 -0.790"}}, {"species": "WF5", "name": "tungsten pentafluoride", "formula": "F5W", "spin": "doublet", "⟨S²⟩_in_ωB97M-V": 0.752, "starts_relaxed": {"by the learned potential": 16, "by DFT, until clearly higher": 5}, "in_PBE0-D3(BJ)": {"bonds_to_the_centre": [{"ligand": "F", "count": 2, "distances_Å": {"W–F": 1.826}, "bond_order": 0.88, "relaxed_force_constant_N_per_m": 272, "ligand's_intrinsic_charge_e": -0.42}, {"ligand": "F", "count": 2, "distances_Å": {"W–F": 1.882}, "bond_order": 0.73, "relaxed_force_constant_N_per_m": 450, "ligand's_intrinsic_charge_e": -0.5}, {"ligand": "F", "count": 1, "distances_Å": {"W–F": 1.805}, "bond_order": 0.89, "relaxed_force_constant_N_per_m": 545, "ligand's_intrinsic_charge_e": -0.4}], "angles_degrees": {"F–W–F": [90, 109, 125, 126, 179]}, "centre's_charge_e": {"intrinsic": 2.25, "Bader": 3.08}, "centre's_intrinsic_spin_population": 0.84, "dipole_moment_D": 0.73, "highest_filled_level_eV": -6.92, "orbital_gap_eV": 3.11, "zero_point_energy_kJ_per_mol": 27.9, "entropy_at_298_K_J_per_mol_K": 373, "strongest_harmonic_infrared_bands_[cm⁻¹,km/mol]": [[194, 22], [647, 177], [663, 285], [748, 157], [760, 21]], "atoms_Å": "W 0.000 0.000 0.000; F -0.777 -0.632 -1.526; F -0.736 -1.440 0.963; F 1.660 -0.736 0.181; F 0.746 1.425 -0.978; F -0.762 1.170 1.144"}}, {"species": "NiPr2", "name": "diisopropylaminyl radical", "formula": "C6H14N", "smiles": "CC(C)[N]C(C)C", "spin": "doublet", "⟨S²⟩_in_ωB97M-V": 0.754}], "notes_on_the_results": {"doubts": ["ωB97M-V's reaction energy is 33 kJ/mol below CCSD(T)'s 331 (both electronic), so the main value is unsure."]}, "run_times": ["search over shapes, conformers and spins, with the learned potential OrbMol-v2, 3 runs (6 to 27 atoms): 25 to 222 s each on 4 vCPUs (AMD EPYC).", "PBE0-D3(BJ) relaxations and vibrations, in the DFT code (27 atoms): 433 s on 16 vCPUs (AMD EPYC).", "single points in four functionals, with PBE0's charges and bond orders, in the DFT code, 2 runs (27 atoms): 215 to 250 s each on 16 vCPUs (AMD EPYC, Intel Xeon).", "PBE0-D3(BJ) relaxations and vibrations, in the DFT code (6 atoms): 1,628 s on 4 vCPUs (AMD EPYC).", "single points in four functionals, with PBE0's charges and bond orders, in the DFT code, 2 runs (6 atoms): 118 to 302 s each on 4 vCPUs (AMD EPYC, Intel Xeon).", "PBE0-D3(BJ) relaxations and vibrations, in the DFT code (21 atoms): 71 s on 8 vCPUs (AMD EPYC).", "single points in four functionals, with PBE0's charges and bond orders, in the DFT code, 2 runs (21 atoms): 65 to 70 s each on 8 vCPUs (AMD EPYC).", "PBE0 single points without and with spin–orbit coupling, in the DFT code, 2 runs (21 to 27 atoms): 93 s each on 8 vCPUs (AMD EPYC, Intel Xeon).", "CCSD(T) in a triple-zeta basis, and MP2 in a quadruple-zeta one, in the DFT code (27 atoms): 91 s on one H200.", "PBE0 single points without and with spin–orbit coupling, in the DFT code (6 atoms): 35 s on 4 vCPUs (AMD EPYC).", "CCSD(T) in a triple-zeta basis, and MP2 in a quadruple-zeta one, in the DFT code (6 atoms): 285 s on 16 vCPUs (AMD EPYC).", "CCSD(T) in a triple-zeta basis, and MP2 in a quadruple-zeta one, in the DFT code, in which at least one calculation stopped for want of memory (21 atoms): 104 s on 16 vCPUs (AMD EPYC).", "CCSD(T) in a triple-zeta basis, and MP2 in a quadruple-zeta one, in the DFT code (21 atoms): 586 s on 32 vCPUs (AMD EPYC).", "PBE0-D3(BJ) single points of the two unrelaxed fragments, in the DFT code (6 atoms): 21 s on 8 vCPUs (AMD EPYC).", "ωB97M-V relaxation and vibrations, in the DFT code (27 atoms): 839 s on 32 vCPUs (Intel Xeon).", "ωB97M-V relaxation and vibrations, in the DFT code (6 atoms): 498 s on 8 vCPUs (AMD EPYC).", "ωB97M-V relaxation and vibrations, in the DFT code (21 atoms): 152 s on 16 vCPUs (Intel Xeon)."]}